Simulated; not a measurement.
{"formula": "Au2P2Se6", "space_group": "C2/m", "property": "one free layer's structure and bands, and the energy to peel it off the crystal", "method": {"name": "r²SCAN+rVV10", "program": "dft", "known_error": "In our tests its exfoliation energies lay within the wide scatter of measurements for three crystals and 35% under the one measurement for a fourth, and of gapless layers only graphene has been compared, whose work function it put 0.3 eV too low."}, "notes": ["The layer's values leave out spin–orbit coupling.", "The shortest contact between the crystal's layers is Se–Se.", "The layer was relaxed with about 14 Å of vacuum between its images, keeping its symmetry, and wasn't tested for distortions or unstable vibrations. Its cell is converged to about 0.3% by its stress, with any steps made between relaxations in fixed cells.", "The space group and the ground state are the bulk crystal's, as are the sizes of the errors in the later notes, though their warnings about the method hold for the layer too."], "structure": {"free_layer": {"layer_group_in_its_standard_setting": "c2/m11", "cell": {"a": 6.355, "b": 6.355, "gamma": 115.45}, "columns": ["element", "x", "y", "height_Å"], "atoms": [["Au", 0.1817, 0.8183, 0.0], ["Au", 0.8183, 0.1817, 0.0], ["P", 0.5324, 0.5324, -1.122], ["P", 0.4676, 0.4676, 1.122], ["Se", 0.2323, 0.5672, -1.89], ["Se", 0.5672, 0.2323, -1.89], ["Se", 0.8608, 0.8608, -1.454], ["Se", 0.1392, 0.1392, 1.454], ["Se", 0.4328, 0.7677, 1.89], ["Se", 0.7677, 0.4328, 1.89]], "relaxed_in": "r²SCAN+rVV10"}, "bulk_crystal": {"cell": {"a": 6.734, "b": 10.801, "c": 7.378, "beta": 112.92}, "sites": [["Au", "4g", 0, 0.1825, 0], ["P", "4i", 0.4624, 0, 0.8353], ["Se", "4i", 0.2286, 0, 0.215], ["Se", "8j", 0.2191, 0.3331, 0.2783]], "relaxed_in": "r²SCAN+rVV10", "starting_structure": "a calculated one from the Open Quantum Materials Database"}}, "values": {"exfoliation_energy_meV_per_Å2": 16.6, "exfoliation_energy_meV_per_atom": 60, "layer_band_gap_eV": 0.0, "layer_work_function_eV": 5.14, "layer_magnetic_order": "none", "layer_thickness_between_outermost_nuclei_Å": 3.78, "layer_strain_when_freed_percent": {"least": -0.5, "greatest": 0.8}, "layer_spacing_in_the_crystal_Å": 6.8, "shortest_contact_between_layers_Å": 3.61}, "ground_state": {"method": "r²SCAN+rVV10", "program": "dft", "energy_above_hull_meV_per_atom": 25, "magnetic_order": "none"}, "notes_on_the_results": {"notes": ["The layer's bands touch or nearly do, so in this method any gap is under 0.05 eV."]}, "run_times": {"this_property": ["r²SCAN+rVV10 single point, 13 runs (10 atoms): from 9 s (81 k-points, cell with vacuum) to 51 s (810 k-points) on 16 vCPUs (AMD EPYC), summing to 5.7 min.", "r²SCAN+rVV10 relaxation in a fixed cell, 4 runs (10 atoms, 81 k-points, cell with vacuum): from 14 s (4 steps) to 24 s (6 steps) on 16 vCPUs (AMD EPYC), summing to 77 s.", "r²SCAN+rVV10 single point with band energies, 3 runs (10 atoms, 81 k-points, cell with vacuum): from 10 s (bands at 15 k-points) to 22 s (bands at 59 k-points) on 16 vCPUs (AMD EPYC), summing to 52 s.", "Together these used 2.1 vCPU-hours."]}}